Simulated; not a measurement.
{"formula": "Y2MgMnO6", "space_group": "P2_1/c", "property": "effective masses", "method": {"name": "r²SCAN+U without spin–orbit coupling or phonons, as the bare bands' conductivity masses, averaged over each edge's carriers at 300 K", "program": "The DFT code and BoltzTraP2 26.3.1"}, "notes": ["A carrier's mass is the harmonic mean over directions.", "The distance to the next band is the least at one k-point, among the states within 0.1 eV of the edge.", "A density-of-states mass is that of one band with both spins which would hold as many carriers.", "The moments are held in their order, which a real crystal may have lost at 300 K. Another order, even of nearly the same energy, can halve or double a heavy mass.", "These masses can depend strongly on the U, and with the same U two codes differed by a quarter in one of our tests. Real carriers in such a crystal may hop as small polarons, which are left out.", "Coordinates of k are in the reciprocal axes of the conventional cell.", "The remaining notes are on the crystal's structure and ground state.", "In our tests on oxides, the gap in r²SCAN with a U missed measured ones by 0.5 eV on average, and was about as often too wide as too narrow.", "r²SCAN+U can choose the wrong magnetic order, or give one to a crystal that really has none."], "caution": "Some of these results are doubtful; see the notes after them.", "structure": {"cell": {"a": 5.242, "b": 5.521, "c": 9.165, "beta": 124.85}, "sites": [["Y", "4e", 0.2319, 0.0665, 0.7488], ["Mg", "2a", 0, 0, 0], ["Mn", "2d", 0.5, 0, 0.5], ["O", "4e", 0.1545, 0.1888, 0.4489], ["O", "4e", 0.2595, 0.7093, 0.444], ["O", "4e", 0.3629, 0.0355, 0.2594]], "relaxed_in": "r²SCAN+U (U = 1.7 eV on Mn)", "starting_structure": "a calculated one from the Alexandria database"}, "values": {"electron_mass_mₑ": 3.3, "electron_masses_by_direction_mₑ": {"along b": 2.0, "at 5° from a": 4.4, "at 5° from the normal to the ab plane": 5.0}, "electron_density_of_states_mass_mₑ": 3.2, "effective_density_of_conduction_states_at_300_K_per_cm3": 1.4e+20, "conduction_bottom_at": "zone-boundary point k = (0.5, 0.5, −0.5)", "distance_to_the_next_conduction_band_of_its_spin_eV": 0.0, "distance_to_the_conduction_bottom_of_the_other_spin_eV": 0.68, "hole_mass_mₑ": 4.2, "hole_masses_by_direction_mₑ": {"at 9° from the normal to the ab plane": 2.0, "along b": 9.4, "at 9° from a": 10}, "hole_density_of_states_mass_mₑ": 6.8, "effective_density_of_valence_states_at_300_K_per_cm3": 4.4e+20, "valence_top_at": "near k = (0.26, 0, −0.23)", "distance_to_the_next_valence_band_of_its_spin_eV": 0.0, "distance_to_the_valence_top_of_the_other_spin_eV": 0.02}, "ground_state": {"method": "r²SCAN+U", "program": "dft", "energy_above_hull_meV_per_atom": 0, "magnetic_order": "ferromagnetic", "kind_of_order_is_decided_in_this_method": false}, "notes_on_the_results": {"notes": ["Two bands of one spin meet at the conduction bottom.", "HSE06 puts the valence top at Γ, so the holes' masses may differ from these.", "The remaining notes are on the crystal's structure and ground state.", "The magnetic order is undecided, since the lowest states are too close to rank with confidence.", "The gap depends on the order: in r²SCAN+U and on the same k-points, another state, with opposed spins and no net moment, has a gap that is 0.16 eV wider."], "on_the_method": {"known_error": "We have no test on magnets or on bands as narrow as its electrons' and holes', whose masses depend strongly on the functional and the U, and whose real carriers often hop as small polarons."}}, "run_times": {"this_property": ["r²SCAN+U single point with band energies, 6 runs (20 atoms, 192 k-points, spin-polarised): from 19 s (bands at 1 k-point) to 59 s (bands at 320 k-points) on 16 vCPUs (AMD EPYC), summing to 4.4 min.", "BoltzTraP2, band interpolation and Boltzmann transport (20 atoms, 18 bands, 593 irreducible k-points): 14 s on 4 vCPUs (AMD EPYC).", "Together these used 72 vCPU-minutes."]}}